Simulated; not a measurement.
{"formula": "Ta2Pd", "space_group": "Fmmm", "property": "orbital make-up of the electronic states", "method": {"name": "r²SCAN, with Löwdin's projections of the states", "program": "our DFT code", "known_error": "In our tests on 61 crystals, our DFT code and VASP agreed within 0.05 eV on a centre and 1 point on a share nine times in ten, but another choice of orbitals often changes a share by 10 to 60% of itself, and typically moves a centre by 0.1 eV, or by 0.3 for an early metal's d and 0.7 for a metal's p."}, "notes": ["Our DFT code projects the states on free atoms' orbitals, made orthogonal by Löwdin's method, and our own script averages over energy, so counts and shares are approximate.", "A shell's centre is the mean energy of the middle 80% of its filled states, over all its element's atoms, and its marks are the means around their 10% and 90% points. Its count includes its share of the bonds, so a formally empty shell has one too.", "Energies are from the Fermi level, and states are counted down to −12 eV, or −17 for Ta 5d. A shell may have gaps between its marks, so its centre is a mean and needn't be a level. Weight in a distant band can pull a mark far out, and the centre too.", "Densities of states are of both spins, and are converged to about 5%, except beside narrow peaks and in dips. Those at the Fermi level are averaged over about 0.1 eV, so beside a steep edge they take in its tail.", "The rest of the states lies in shells that aren't named, such as most elements' outer s, or in no orbital, as between the atoms. Most metals' empty p shells aren't projected on, so their neighbours' counts and shares take in part of that weight.", "These states are calculated without spin–orbit coupling, which would split Ta 5d."], "structure": {"cell": {"a": 3.647, "b": 4.288, "c": 12.846}, "sites": [["Ta", "8i", 0, 0, 0.3368], ["Pd", "4a", 0, 0, 0]], "relaxed_in": "r²SCAN", "starting_structure": "a calculated one, made by putting other elements into a structure from the Materials Project or the Crystallography Open Database and relaxing it with the learned potential PET-OMat"}, "values": {"filled_shells": {"Ta 5d": {"electrons_per_atom": 4.0, "centre_eV": -2.12, "lower_mark_eV": -4.7, "upper_mark_eV": -0.4}, "Pd 4d": {"electrons_per_atom": 9.2, "centre_eV": -3.67, "lower_mark_eV": -5.1, "upper_mark_eV": -1.7}}, "states_at_the_fermi_level_per_eV_per_atom": 0.74, "mean_states_per_eV_per_atom_in_ranges_from_the_fermi_level": {"−1.5 to 0 eV": 0.98, "−0.3 to 0 eV": 0.83, "0 to 0.3 eV": 0.68, "0 to 1.5 eV": 0.58}, "shares_at_the_fermi_level_percent": {"Ta 5d": 74, "Pd 4d": 11, "the rest": 15}, "states_at_the_fermi_level_per_eV_per_atom_of_its_element": {"Ta 5d": 0.82, "Pd 4d": 0.24}}, "ground_state": {"method": "r²SCAN", "program": "our DFT code", "energy_above_hull_meV_per_atom": 36, "magnetic_order": "none"}, "notes_on_the_results": {"notes": ["Within 1.5 eV of the Fermi level the density of states, per eV and atom and averaged over about 0.1 eV, is highest (1.18) at −1.20 eV. Within 1.5 eV of the Fermi level it is lowest (0.41) at +0.65 eV.", "The remaining notes are on the crystal's structure and ground state.", "The crystal lies 36 meV per atom above another structure of this formula, one from OQMD in space group P4/nmm."]}, "run_times": {"this_property": ["Our DFT code, r²SCAN single point with density of states (3 atoms, 13×13×13 k-mesh, 24×24×24 k-mesh for the density of states): 16 s on 16 vCPUs (AMD EPYC)."]}}